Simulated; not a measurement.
{"formula": "Nb2PdSe4S2", "space_group": "C2/m", "property": "plasma frequency and Fermi velocity", "method": {"name": "r²SCAN+rVV10", "program": "The DFT code and BoltzTraP2 26.3.1", "known_error": "In our tests on 28 metals, its plasma frequencies missed the measured ones by 13% in the median and were mostly too high, most of all in the magnets Fe and FeSn, at 1.7 and 2.6 times the measured."}, "notes": ["BoltzTraP2 interpolated the bands from 760 irreducible k-points. The sums over the Fermi surface are at 300 K, without spin–orbit coupling. The plasma frequency is Drude's, unscreened. All electrons are taken to have one mean free path λ, which isn't calculated. Correlations that make electrons heavier are left out."], "values": {"plasma_frequency_eV": 1.91, "rms_fermi_velocity_1e5_m_per_s": 4.02, "resistivity_times_mean_free_path_1e-16_ohm_m2": 58.8, "lowest_plasma_frequency_eV": 0.37, "highest_plasma_frequency_eV": 3.06, "resistivity_times_mean_free_path_along_best_axis_1e-16_ohm_m2": 23.9, "resistivity_times_mean_free_path_along_worst_axis_1e-16_ohm_m2": null}, "structure": {"cell": {"a": 12.508, "b": 3.358, "c": 10.316, "beta": 116.9}, "sites": [["Pd", "2a", 0, 0, 0], ["Nb", "4i", 0.3153, 0, 0.7023], ["Se", "4i", 0.0079, 0, 0.2423], ["Se", "4i", 0.2194, 0, 0.1271], ["S", "4i", 0.3325, 0, 0.4598]], "relaxed_in": "r²SCAN+rVV10", "starting_structure": "a calculated one from the Open Quantum Materials Database"}, "ground_state": {"method": "r²SCAN+rVV10", "program": "dft", "energy_above_hull_meV_per_atom": 7, "magnetic_order": "none"}, "notes_on_the_results": {"notes": ["The plasma frequency is 3.06 eV along b, 1.20 at 8° from the normal to the ab plane and 0.37 at 8° from a, with a root mean square of 1.91. On their own k-mesh, these sums have 0.18 states per eV and atom at the Fermi level.", "The resistivity times λ is 23.9 × 10⁻¹⁶ Ω m² along b, 121 at 7° from the normal to the ab plane and 1100 at 7° from a, with a harmonic mean of 58.8. A product of over 999 isn't given as a value, since it is only rough, and the k-mesh's noise can make it far too low."]}, "run_times": {"this_property": ["r²SCAN+rVV10 single point with band energies, 5 runs (9 atoms, 240 k-points): from 18 s (bands at 111 k-points) to 38 s (bands at 320 k-points) on 16 vCPUs (Intel Xeon), summing to 2.2 min.", "BoltzTraP2, band interpolation and Boltzmann transport, 3 runs (9 atoms, 4 bands): from 2 s (111 irreducible k-points) to 3 s (760 irreducible k-points) on 4 vCPUs (Intel Xeon), summing to 7 s.", "Together these used 36 vCPU-minutes."]}}